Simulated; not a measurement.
{"formula": "WMo2O6", "space_group": "P4_2/mnm", "property": "surface energy and band edges", "of": {"face": "(0 0 1)", "termination": "Mo, with 2 O at 0.11 Å beneath it as cut"}, "method": {"name": "r²SCAN+U (U = 3 eV on W and 2.7 eV on Mo) on a slab, with HSE06 for the band edges that are marked so", "program": "dft", "known_error": "Magnets with a gap are untested, and on ten faces of other crystals ionisation energies were on average 0.8 eV too low in r²SCAN and 0.4 eV off in HSE06, and up to 1.7 and 1.1 too low. No slab in those tests had a U."}, "notes": ["The slab was started in the crystal's magnetic order, and no other was tried at the face.", "The band edges are the crystal's own, and leave out the face's states in the gap.", "The moments are sizes, for each element's outermost atoms, however deep those lie. Each is within a sphere whose radius is about 0.4 of its atom's shortest bond, so a change in that bond at the face changes the value by that alone.", "The cut breaks 17.5 Mo–O (2.14 Å) bonds per nm², for the two new faces together.", "With a U, the d or f electrons at a face may have several states, and no other was sought.", "The slab is bare and stoichiometric. A learned potential (PET-OMat) chose its cut and starting positions, from which r²SCAN+U relaxed it, with its middle held. A reconstruction may have been missed.", "The values leave out spin–orbit coupling.", "The remaining notes are on the crystal's structure and ground state.", "The gap in r²SCAN+U may be too narrow, but a U on Mo or W can also open a gap in a crystal that is really a metal.", "r²SCAN+U can choose the wrong magnetic order, or give one to a crystal that really has none."], "caution": "Some of these results are doubtful; see the notes after them.", "values": {"surface_energy_J_per_m2": 1.61, "ionisation_energy_eV": 3.68, "electron_affinity_eV": 2.17, "ionisation_energy_hse06_eV": 3.52, "electron_affinity_hse06_eV": 2.23, "gap_at_face_eV": 1.24, "empty_surface_states_below_conduction_bottom_eV": 0.28, "tensile_surface_stress_averaged_over_directions_N_per_m": -0.3, "outer_atoms_move_out_from_slab_middle_A": {"Mo": -0.16}, "moment_within_spheres_of_topmost_atoms_μB": {"Mo": 1.47}, "their_moment_within_spheres_in_the_crystal_μB": {"Mo": 1.67}}, "structure": {"cell": {"a": 4.776, "c": 9.368}, "sites": [["W", "2a", 0, 0, 0], ["Mo", "4e", 0, 0, 0.3359], ["O", "4f", 0.2873, 0.2873, 0], ["O", "8j", 0.3106, 0.3106, 0.3477]], "relaxed_in": "r²SCAN+U (U = 3 eV on W and 2.7 eV on Mo)", "starting_structure": "a calculated one from the Alexandria database", "slab": {"atoms": 54, "thickness_A": 28.1, "surface_cell": {"a": 4.78, "b": 4.78, "gamma": 90.0}}}, "ground_state": {"method": "r²SCAN+U", "program": "dft", "energy_above_hull_meV_per_atom": 0, "magnetic_order": "antiferromagnetic"}, "notes_on_the_results": {"notes": ["The surface stress isn't converged with thickness: a thinner slab gives -0.5 N/m.", "The remaining notes are on the crystal's structure and ground state.", "A U works against bonds between atoms of Mo or W, and favours moments in their place. In this crystal, atoms of Mo or W have moments, and their polyhedra share edges or faces. Not all such neighbours really bond. But if these do, their moments, their couplings and the gap may be false, and a form with shorter bonds may be more stable. An oxide may also seem much more stable than it is: of 36 with such moments, the U lowered the energy above the hull in 28, and by over 100 meV per atom in 11."]}, "run_times": {"this_property": ["The learned potential PET-OMat, first guess at the structure, which DFT may not use (18 atoms): 9 s on 4 vCPUs (AMD EPYC).", "The learned potential PET-OMat, screening and relaxations of candidate slabs, 4 runs: from 62 s (at most 96 atoms, 1 face) to 5.0 min (at most 200 atoms, 3 faces) on 16 vCPUs, summing to 13 min.", "r²SCAN+U relaxation in a fixed cell, 6 runs (spin-polarised, cell with vacuum): from 36 s (36 atoms, 16 k-points, 6 steps) to 3.6 min (108 atoms, 12 k-points, 7 steps) on 16 vCPUs (AMD EPYC), summing to 9.2 min.", "r²SCAN+U single point, 8 runs (spin-polarised, cell with vacuum): from 28 s (54 atoms, 6 k-points) to 2.1 min (108 atoms, 15 k-points) on 16 vCPUs (AMD EPYC), summing to 8.8 min.", "r²SCAN+U single point, 4 runs (spin-polarised): from 24 s (18 atoms, 75 k-points) to 45 s (36 atoms, 9 k-points, cell with vacuum) on 4 vCPUs (AMD EPYC), summing to 2.4 min.", "r²SCAN+U single point with band energies, 3 runs (spin-polarised, cell with vacuum): from 73 s (54 atoms, 25 k-points, bands at 24 k-points) to 4.1 min (90 atoms, 15 k-points, bands at 22 k-points) on 16 vCPUs (AMD EPYC), summing to 9.3 min.", "r²SCAN+U single point with band energies (18 atoms, 75 k-points, bands at 1 k-point, spin-polarised): 20 s on 4 vCPUs (AMD EPYC).", "HSE06 single point with band energies (18 atoms, 75 k-points, bands at 6 k-points, spin-polarised): 75 s on 16 vCPUs (AMD EPYC).", "PBEsol+U single point (18 atoms, 18 k-points, spin-polarised): 9 s on 4 vCPUs (AMD EPYC).", "HSE06 single point (18 atoms, 75 k-points, spin-polarised): 80 s on 16 vCPUs (AMD EPYC).", "HSE06 single point, 3 runs (spin-polarised, cell with vacuum): from 93 s (36 atoms, 9 k-points) to 6.0 min (72 atoms, 6 k-points) on 16 vCPUs (AMD EPYC), summing to 11 min.", "Together these used 15 vCPU-hours.", "These runs were for 3 cuts of its faces together."]}}